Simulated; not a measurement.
{"formula": "La5Al2Sb", "space_group": "I4/mcm", "property": "magnetic ground state among collinear orders", "method": {"name": "r²SCAN", "program": "dft", "known_error": "On metals with no moment on V to Ni or in an f shell in our tests, it told rightly whether a magnet has a net moment or is an antiferromagnet in 4 of 7, gave moments to 7 of 18 that have no magnetic order, and made weak magnets' moments several times too large. Its competing phases and elements may have used any of our builds. Put on one zero, their energies agreed within 0.13 meV per atom in nine of ten, but about one magnetic run in fifty ended in another state."}, "notes": ["The moments are spins alone, and a site's is that within a sphere whose radius is about 0.4 of its atom's shortest bond.", "A label such as La1 counts that element's sites, in the structure's order.", "The values with spin–orbit coupling rest on a further run, with no atom moved and the spins started along c. All the others leave it out.", "The polarisation is averaged over about 0.1 eV.", "r²SCAN can give a metal moments that are too large, or that the real one lacks, and can choose the wrong order."], "caution": "Some of these results are doubtful; see the notes after them.", "values": {"magnetic_order": "ferromagnetic", "kind_of_order_is_decided_in_this_method": true, "net_moment_μB_per_formula_unit": 0.95, "magnetisation_T": 0.044, "site_moments_μB": {"La1": 0.41}, "spin_polarisation_at_fermi_level_percent": 42, "with_spin_orbit": {"sizes_of_spin_moments_μB": {"La": {"from": 0.03, "to": 0.41}}, "net_spin_moment_μB_per_formula_unit": 0.93}, "without_it_on_the_same_k_points": {"sizes_of_spin_moments_μB": {"La": {"from": 0.03, "to": 0.41}}, "net_spin_moment_μB_per_formula_unit": 0.93}, "list_of_orders": [{"order": "parallel spins", "energy_meV_per_magnetic_atom": 0}, {"order": "spins opposed in none of the La1–La1 pairs at 5.98 Å and half at 7.06 Å", "energy_meV_per_magnetic_atom": 33}, {"order": "spins opposed in none of the La1–La1 pairs at 5.98 Å and all at 7.06 Å", "energy_meV_per_magnetic_atom": 62}, {"order": "spins opposed in half of the La1–La1 pairs at 5.98 Å and half at 7.06 Å (0.3 μB on La)", "energy_meV_per_magnetic_atom": 66}]}, "structure": {"cell": {"a": 8.464, "c": 14.126}, "sites": [["La", "4c", 0, 0, 0], ["La", "16l", 0.1726, 0.6726, 0.1485], ["Al", "8h", 0.384, 0.884, 0], ["Sb", "4a", 0, 0, 0.25]], "relaxed_in": "r²SCAN", "starting_structure": "a calculated one from the Alexandria database"}, "ground_state": {"method": "r²SCAN", "program": "dft", "energy_above_hull_meV_per_atom": 27}, "notes_on_the_results": {"notes": ["By their coarse meshes of k-points, the list's energies can be several meV off.", "This is the lowest state found from nine collinear starts. The list's distances and energies, per magnetic atom, are from rougher runs with fewer k-points, on the structure relaxed from parallel spins. An order that turns over less often, as with two layers up and two down, or unevenly, as with one spin in four, lies closer to parallel spins, at +23 meV per magnetic atom with the full k-points, but isn't counted as the best other state. At least one more order whose period is longer than the shortest in its direction lies closer too, and isn't counted either. The list leaves out further states, from +75 up. The atoms that count as magnetic here are 1/5 of the La."]}}